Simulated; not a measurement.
{"formula": "CsYIn2Br6", "space_group": "R3", "property": "relaxed structure and formation energy", "method": {"name": "r²SCAN+rVV10", "program": "dft"}, "notes": ["A learned potential took the relaxation's first steps, and DFT finished it. No distortion of lower symmetry was looked for, except any that an order of spins or orbitals brings, so the crystal may be unstable against one.", "The hull is built from a list of measured and predicted phases of these elements, in the same method. Most of those were relaxed by a learned potential and then loosely by DFT, which in a few left the potential's cell as it was.", "In our tests the cohesive energies of 22 transition metals missed by 0.4 eV per atom on average, and a compound carries its elements' errors in proportion.", "A label such as In1 counts that element's sites, in the structure's order.", "The formation energy is relative to bcc Cs, hcp Y (ferromagnetic in r²SCAN+rVV10, unlike the real metal; the moments lower that metal by about 40 meV per Y atom), fcc In and solid Br₂.", "Our list of phases has no other structure of this formula, so none was compared.", "The gap of a halide in r²SCAN+rVV10 is typically 25 to 35% too narrow, by our tests."], "caution": "Some of these results are doubtful; see the notes after them.", "values": {"formation_energy_eV_per_atom": -1.527, "energy_above_hull_meV_per_atom": 72, "cohesive_energy_eV_per_atom": 3.46, "band_gap_eV": 3.33, "gap_is_direct": false, "least_direct_gap_eV": 3.56, "density_g_per_cm3": 4.07, "volume_Å3_per_atom": 37.96, "magnetic_order": "none", "dimensions_of_bonding": 3, "is_polar": true, "nearest_neighbours_Å": {"Y–Br": 2.78, "In–Br": 3.14, "Cs–Br": 3.44}, "neighbours": {"Cs": "6 Br (3 at 3.44 and 3 at 3.67 Å)", "Y": "6 Br (3 at 2.78 and 3 at 2.83 Å) [YBr₆ octahedron, angles 82 to 101°]", "In1": "6 Br (3 at 3.14 and 3 at 3.38 Å)", "In2": "6 Br (3 at 3.23 and 3 at 3.36 Å)", "Br1": "1 Y at 2.78 Å, 2 In at 3.36 and 3.38 Å and 1 Cs at 3.67 Å", "Br2": "1 Y at 2.83 Å, 2 In at 3.14 and 3.23 Å and 1 Cs at 3.44 Å"}, "lowest_mixture_of_other_formulas": [{"formula": "Cs3Y2Br9", "space_group": "R-3c", "share_of_atoms": 0.467, "formation_energy_eV_per_atom": -2.172, "structure_is_from": "the Materials Project"}, {"formula": "InBr", "space_group": "Cmcm", "share_of_atoms": 0.267, "formation_energy_eV_per_atom": -0.741, "structure_is_from": "the Materials Project"}, {"formula": "YIn2Br5", "space_group": "Pnma", "share_of_atoms": 0.267, "formation_energy_eV_per_atom": -1.453, "structure_is_from": "Alexandria"}], "energy_above_that_mixture_meV_per_atom": 72}, "structure": {"cell": {"a": 8.333, "c": 18.937}, "sites": [["Cs", "3a", 0, 0, 0], ["Y", "3a", 0, 0, 0.4621], ["In", "3a", 0, 0, 0.2437], ["In", "3a", 0, 0, 0.7707], ["Br", "9b", 0.0475, 0.3047, 0.539], ["Br", "9b", 0.0419, 0.7654, 0.3648]], "relaxed_in": "r²SCAN+rVV10", "before_relaxation": {"source": "a calculated one from the Alexandria database", "space_group": "R3", "cell": {"a": 8.259, "c": 21.692}, "sites": [["Cs", "3a", 0, 0, 0], ["Y", "3a", 0, 0, 0.4844], ["In", "3a", 0, 0, 0.2884], ["In", "3a", 0, 0, 0.8019], ["Br", "9b", 0.0143, 0.294, 0.5536], ["Br", "9b", 0.0334, 0.7507, 0.4007]]}}, "notes_on_the_results": {"notes": ["The crystal's relaxation moved far from the starting structure.", "Through its 6 Br, Y shares a face with 1 In, edges with 3 In, and corners with 3 In. Through its 6 Br, In1 shares a face with 1 Y, and corners with 3 Y and 6 In (In–Br–In 109 to 143°). Through its 6 Br, In2 shares edges with 3 Y, and corners with 6 In (In–Br–In 109 to 143°). That count leaves out Cs.", "No moments survive from a start with parallel spins.", "The band gap is indirect, from Γ to a point near k = (0.55, −0.37, 0.85). The least direct gap lies at a point near k = (0.49, −0.28, 1.02). Here k is in the reciprocal axes of the conventional cell."], "on_the_method": {"known_error": "On compounds with a large volume per atom in our tests, it missed measured formation enthalpies by 0.06 eV per atom and volumes by 1.7% on average. Its competing phases and elements may have used any of our builds. Put on one zero, their energies agreed within 0.13 meV per atom in nine of ten, but about one magnetic run in fifty ended in another state."}}, "run_times": {"relaxation_and_ground_state": ["The learned potential PET-MAD, first guess at the structure, which DFT may not use (10 atoms): 20 s on 4 vCPUs (AMD EPYC).", "r²SCAN+rVV10 single point (10 atoms, 3×3×3 k-mesh, spin-polarised): 21 s on 4 vCPUs (Intel Xeon).", "r²SCAN+rVV10 relaxation, 2 runs (10 atoms): 12 s (5×5×5 k-mesh, 2 steps) and 19 s (3×3×3 k-mesh, 9 steps) on 16 vCPUs (Intel Xeon).", "r²SCAN+rVV10 relaxation (10 atoms, 3×3×3 k-mesh, 2 steps): 14 s on 4 vCPUs (Intel Xeon).", "r²SCAN+rVV10 single point with band energies (10 atoms, 3×3×3 k-mesh, bands at 47 k-points): 12 s on 16 vCPUs (Intel Xeon).", "r²SCAN+rVV10 single point with band energies, 2 runs (10 atoms, 3×3×3 k-mesh): 22 s (bands at 33 k-points) and 25 s (bands at 30 k-points) on 4 vCPUs (Intel Xeon).", "Together these used 18 vCPU-minutes."]}}